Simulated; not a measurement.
{"formula": "MgZn3Te4", "space_group": "I-42m", "property": "orbital make-up of the electronic states", "method": {"name": "r²SCAN+rVV10, with Löwdin's projections of the states", "program": "our DFT code", "known_error": "In our tests on 61 crystals, our DFT code and VASP agreed within 0.05 eV on a centre and 1 point on a share nine times in ten, but another choice of orbitals often changes a share by 10 to 60% of itself, and typically moves a centre by 0.1 eV, or by 0.3 for an early metal's d and 0.7 for a metal's p."}, "notes": ["Our DFT code projects the states on free atoms' orbitals, made orthogonal by Löwdin's method, and our own script averages over energy, so counts and shares are approximate.", "A shell's centre is the mean energy of the middle 80% of its filled states, over all its element's atoms, and its marks are the means around their 10% and 90% points. Its count includes its share of the bonds, so a formally empty shell has one too.", "In our tests against measurement (in arXiv:1505.05245 and arXiv:2007.11150), r²SCAN put the d states of Zn and Cd 1.6 to 3.2 eV too high.", "Energies are from the valence-band top, and states are counted down to −17 eV. A shell may have gaps between its marks, so its centre is a mean and needn't be a level. Weight in a distant band can pull a mark far out, and the centre too.", "The shares of the highest filled and the lowest empty state are means over any states that are degenerate with them. Those within 0.3 eV can differ, since a flatter band nearby can outweigh that state.", "These states are calculated without spin–orbit coupling, which would split Te 5p.", "The remaining notes are on the crystal's structure and ground state.", "The gap in r²SCAN+rVV10 is typically 20 to 30% too narrow, by our tests.", "With spin–orbit coupling a gap in r²SCAN+rVV10 is usually too narrow, so it needn't be nearer the real one than the gap without."], "caution": "Some of these results are doubtful; see the notes after them.", "values": {"filled_shells": {"Zn 3d": {"electrons_per_atom": 10.0, "centre_eV": -6.71, "lower_mark_eV": -6.8, "upper_mark_eV": -6.5}, "Te 5s": {"electrons_per_atom": 1.9, "centre_eV": -10.87, "lower_mark_eV": -11.3, "upper_mark_eV": -8.3}, "Te 5p": {"electrons_per_atom": 5.1, "centre_eV": -2.17, "lower_mark_eV": -4.7, "upper_mark_eV": -0.7}}, "shares_within_0.3_eV_of_the_valence_band_top_percent": {"Te 5p": 93, "Zn 3d": 3, "the rest": 4}, "shares_within_0.3_eV_of_the_conduction_band_bottom_percent": {"Te 5s": 22, "Te 5p": 14, "the rest": 64}, "shares_of_the_highest_filled_state_percent": {"Te 5p": 94, "Zn 3d": 4, "the rest": 2}, "shares_of_the_lowest_empty_state_percent": {"Te 5s": 28, "Te 5p": 6, "the rest": 66}}, "structure": {"cell": {"a": 6.179, "c": 12.32}, "sites": [["Mg", "2a", 0, 0, 0], ["Zn", "2b", 0, 0, 0.5], ["Zn", "4d", 0, 0.5, 0.25], ["Te", "8i", 0.2409, 0.2409, 0.3713]], "relaxed_in": "r²SCAN+rVV10", "starting_structure": "a calculated one from the Alexandria database"}, "ground_state": {"method": "r²SCAN+rVV10", "program": "our DFT code", "energy_above_hull_meV_per_atom": 14, "magnetic_order": "none"}, "notes_on_the_results": {"notes": ["The rest of the states lies in shells that aren't named, such as most elements' outer s, or in no orbital, as between the atoms. At the conduction-band bottom it is so large that the named shells are a poor description. Most metals' empty p shells aren't projected on, so their neighbours' counts and shares take in part of that weight."]}, "run_times": {"this_property": ["Our DFT code, r²SCAN+rVV10 single point with density of states (8 atoms, 5×5×5 k-mesh, 10×10×10 k-mesh for the density of states): 18 s on 16 vCPUs (AMD EPYC)."]}}